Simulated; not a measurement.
{"formula": "Ta6Ru5Pd", "space_group": "Immm", "property": "optical response and colour of a metal", "method": {"name": "r²SCAN", "program": "dft", "known_error": "In our tests on 21 metals, its reflectance near 633 nm missed the measured one by 4 percentage points in the median, but by 19 to 28 in copper, TiN and AuAl₂, and in an earlier test by 38 in VN."}, "notes": ["The spectrum is that of independent particles, without local fields or spin–orbit coupling. The free electrons' damping isn't calculated, but taken as 0.1 eV. The transitions between bands are smeared by 0.1 eV, and their lifetimes, which would smooth peaks and dips, are left out.", "A reflectance is a flat surface's at normal incidence, and the colour is that of its mirror reflection in daylight. They and ε are means over polarisations. The film is free-standing and has that mean ε, and the sunlight is AM1.5G. The sphere is far smaller than the wavelength, and a value for a range is a mean over photon energy. The dip is the lowest clear local minimum from 390 to 750 nm, and its place is only rough.", "The lowest plasmon is taken as the first energy at which ε₁ rises through zero with an ε₂ under 2, or under 5 if that zero is sharp. The strongest peak of energy loss can lie far higher. Over 8 eV ε₁ often grazes zero, so the plasmon can be many eV wide, and another zero could have counted. Its energy hasn't been tested against measurement."], "structure": {"cell": {"a": 4.236, "b": 7.033, "c": 12.736}, "sites": [["Ta", "4g", 0, 0.2387, 0], ["Ta", "8l", 0, 0.2554, 0.332], ["Ru", "2b", 0, 0.5, 0.5], ["Ru", "4i", 0, 0, 0.1727], ["Ru", "4j", 0.5, 0, 0.3427], ["Pd", "2c", 0.5, 0.5, 0]], "relaxed_in": "r²SCAN", "starting_structure": "a calculated one from the Alexandria database"}, "values": {"unscreened_plasma_energy_of_free_electrons_eV": 4.57, "least_unscreened_plasma_energy_over_polarisations_eV": 4.48, "polarisation_of_plasmon_and_onset": "none, as they are those of the mean ε", "lowest_plasmon_eV": 16.25, "interband_onset_eV": null, "reflectance_percent": {"450 nm": 56, "550 nm": 53, "633 nm": 55, "650 nm": 55}, "permittivity_at_633_nm": {"ε1": 5.9, "ε2": 27}, "dip_in_reflectance": {"wavelength_nm": 740, "reflectance_percent": 52}, "interband_ε2": {"0.5 eV": 106, "0.75 eV": 54, "1 eV": 28, "1.25 eV": 24, "1.5 eV": 21, "2 eV": 27, "3 eV": 23, "5 eV": 14}, "colour_CIELAB": {"L*": 79, "a*": 1, "b*": -2, "C*": 2}, "sunlight_absorbed_by_an_opaque_piece_percent": 39, "daylight_through_a_10_nm_film_percent": 17, "width_of_hyperbolic_range_eV": 0.0, "absorption_of_a_small_sphere_in_water_um2_per_um3": {"400 to 700 nm": 9.5, "700 to 1350 nm": 5.4}, "mean_interband_ε2_from_800_to_2500_nm": 41}, "ground_state": {"method": "r²SCAN", "program": "dft", "energy_above_hull_meV_per_atom": 105, "magnetic_order": "none"}, "notes_on_the_results": {"notes": ["The free electrons' plasma energy is 4.57 eV (4.7 along a, 4.5 along b and 4.5 along c). The mean ε₁ first rises through zero at 1.49 eV, but with an ε₂ of 21 that is too damped to count as a plasmon. The lowest zero that is sharp, or has little loss, is the plasmon at 16.25 eV.", "Up to 8 eV, the mean ε₂ of the transitions between bands has a local peak of 27 at 2.0 eV. It is already over 1 at 0.3 eV, the lowest energy that is looked at, so no onset is given. A clear window, in which it stays under 1 just above the plasmon, is looked for only where the plasmon lies under 5 eV.", "At 633 nm, depending on the polarisation, it reflects 57% along a, 49% along b and 58% along c, a contrast of 9 points.", "The absorption of a small sphere of it in water has no strong, clear peak between 0.5 and 5 eV, but rises to 37 μm² per μm³ by 5 eV. The sphere's plasmon needs ε₁ near −3.5 and a small ε₂.", "From 2.71 eV to 3.86 eV, ε₁ is negative for one polarisation and positive for another, and that is the widest of several such stretches. But to count as hyperbolic it has to be larger in size than ε₂ in both, and no such range is 0.05 eV wide. Within that stretch it comes nearest at 3.18 eV, where ε is −5.2 + 22i along a, 5.2 + 22i along b and −2.9 + 22i along c."]}, "run_times": {"this_property": ["r²SCAN single point with independent-particle optics (12 atoms, 324 k-points, 162-point k-mesh for the optics, 209 bands, k·p interpolation between the k-points): 4.8 min on 4 vCPUs (Intel Xeon)."]}}